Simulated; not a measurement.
{"formula": "Ce6Ru2Hg", "space_group": "C2/m", "property": "electric field gradients and quadrupole couplings", "method": {"name": "r²SCAN", "program": "dft", "known_error": "These runs use the DFT code's usual PAW data, as the ground state did."}, "notes": ["The gradients are for atoms at rest. Vzz is the tensor's principal value of largest size. A coupling is the size of eQVzz/h, for the isotope's tabulated quadrupole moment Q (Stone, IAEA, INDC(NDS)-0833, 2021). A site's number counts its element's sites in the structure's order.", "Spin–orbit coupling is left out, which can move the gradients at and beside Ce and Hg. In our tests it moved some heavy elements' by next to nothing, and Bi's in Bi₂Se₃ by over half.", "We haven't compared a gradient at Hg with measurement, so the known error doesn't cover it.", "The gradients are those of the magnetic state, whose order, uneven filling of the orbitals or slight distortion can give a site a gradient or an asymmetry that the structure's symmetry forbids. Where it makes a site's atoms differ, the largest is given. An NQR line leaves out the hyperfine field of that order, which would split it.", "The remaining notes are on the crystal's structure and ground state.", "r²SCAN leaves the 4f electron of trivalent Ce at the Fermi level, which can make an insulator a metal. A partly filled 4f shell has several states in r²SCAN, and a calculation can end in one that is up to 0.1 eV per atom above the lowest.", "r²SCAN can give a metal moments that are too large, or that the real one lacks, and can choose the wrong order."], "caution": "Some of these results are doubtful; see the notes after them.", "structure": {"cell": {"a": 10.422, "b": 4.961, "c": 8.693, "beta": 96.5}, "sites": [["Ce", "4i", 0.0543, 0, 0.3667], ["Ce", "4i", 0.2994, 0, 0.8877], ["Ce", "4i", 0.3995, 0, 0.3248], ["Ru", "4i", 0.2673, 0, 0.6253], ["Hg", "2a", 0, 0, 0]], "relaxed_in": "r²SCAN", "starting_structure": "a calculated one from the Alexandria database"}, "values": {"sites": {"Ce1": {"Vzz_1e21_V_per_m2": null}, "Ce2": {"Vzz_1e21_V_per_m2": null}, "Ce3": {"Vzz_1e21_V_per_m2": null}, "Ru": {"Vzz_1e21_V_per_m2": 20.0, "asymmetry": 0.15, "isotope": "101Ru", "quadrupole_coupling_size_MHz": 222, "highest_NQR_line_MHz": 66.4}, "Hg": {"Vzz_1e21_V_per_m2": -9.28, "asymmetry": 0.62, "Vzz_axis": "at 81° to its shortest bond (to Ce)", "isotope": "201Hg", "quadrupole_coupling_size_MHz": 86.9, "highest_NQR_line_MHz": 46.1}}}, "ground_state": {"method": "r²SCAN", "program": "dft", "energy_above_hull_meV_per_atom": 0, "magnetic_order": "antiferromagnetic", "kind_of_order_is_decided_in_this_method": false}, "notes_on_the_results": {"notes": ["In 10²¹ V/m², Vzz comes out as −9.64 (asymmetry 0.44) at Ce1, +20.3 (asymmetry 0.60) at Ce2 and −9.93 (asymmetry 0.60) at Ce3. That isn't given as a value, since the f shell may be partly filled, and this calculation can't be relied on for which of its orbitals are filled.", "At Ru, a coarser mesh of k-points may change the gradient by up to a quarter, or by 0.04 × 10²¹ V/m² where it is small.", "The remaining notes are on the crystal's structure and ground state.", "The magnetic order is undecided, since the lowest states are too close to rank with confidence."]}, "run_times": {"this_property": ["r²SCAN single point with electric field gradients (18 atoms, 450 k-points, spin-polarised): 4.1 min on 16 vCPUs (Intel Xeon).", "r²SCAN single point with electric field gradients on a coarser k-mesh as a check (18 atoms, 200 k-points, spin-polarised): 4.4 min on 16 vCPUs (Intel Xeon).", "Together these used 2.3 vCPU-hours."]}}